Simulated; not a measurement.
{"formula": "MnSbS2", "space_group": "P2/c", "property": "magnetic ground state among collinear orders", "method": {"name": "r²SCAN", "program": "dft", "known_error": "On metals of V to Ni other than oxides and halides in our tests, it told rightly whether a magnet has a net moment or is an antiferromagnet in 82 of 96, made strong magnets' net moments 14% too large on average, and gave moments to 13 of 22 that have no magnetic order. Its competing phases and elements may have used any of our builds. Put on one zero, their energies agreed within 0.13 meV per atom in nine of ten, but about one magnetic run in fifty ended in another state."}, "notes": ["The moments are spins alone, and a site's is that within a sphere whose radius is about 0.4 of its atom's shortest bond.", "The values with spin–orbit coupling rest on a further run, with no atom moved and the spins started along c. All the others leave it out.", "Plain r²SCAN's moments in the antiferromagnetic metals that we tested were about right where the measured ones are large, but 1 to 2 μB too high where those are about 2 μB or less. Plain r²SCAN also gives moments, small or large, to many metals that have no magnetic order.", "Without a U, r²SCAN can turn an insulating sulfide or selenide with moments into a metal, as r²SCAN did GaV₄S₈ in our tests, though most such metals had no gap in HSE06 either."], "caution": "Some of these results are doubtful; see the notes after them.", "values": {"magnetic_order": "antiferromagnetic", "kind_of_order_is_decided_in_this_method": true, "net_moment_μB_per_formula_unit": 0.0, "site_moments_μB": {"Mn": [3.57, -3.57], "Sb": [0.03, -0.03, 0.0]}, "with_spin_orbit": {"sizes_of_spin_moments_μB": {"Mn": 3.57}}, "without_it_on_the_same_k_points": {"sizes_of_spin_moments_μB": {"Mn": 3.57}}, "list_of_orders": [{"order": "the ground state's order (spins opposed in all of the Mn–Mn pairs at 3.39 Å, half at 3.55 Å and all at 8.01 Å)", "energy_meV_per_magnetic_atom": -3.8}, {"order": "parallel spins", "energy_meV_per_magnetic_atom": 0}, {"order": "spins opposed in all of the Mn–Mn pairs at 3.39 Å, half at 3.55 Å and none at 8.01 Å", "energy_meV_per_magnetic_atom": 8.4}, {"order": "spins opposed in none of the Mn–Mn pairs at 3.39 Å, none at 3.55 Å and all at 8.01 Å", "energy_meV_per_magnetic_atom": 12.9}]}, "structure": {"cell": {"a": 8.104, "b": 3.324, "c": 6.366, "beta": 101.99}, "sites": [["Mn", "2e", 0, 0.2357, 0.25], ["Sb", "2b", 0.5, 0.5, 0], ["S", "4g", 0.1702, 0.2687, 0.9502]], "relaxed_in": "r²SCAN", "starting_structure": "a calculated one from the Alexandria database"}, "ground_state": {"method": "r²SCAN", "program": "dft", "energy_above_hull_meV_per_atom": 139}, "notes_on_the_results": {"notes": ["By their coarse meshes of k-points, the list's energies can be several meV off.", "Spins are opposed in all of the Mn–Mn pairs at 3.32 Å and in half at 3.55 Å. The spins form alternating (1 1 −1) layers, 2.8 Å apart.", "This is the lowest state found from 19 collinear starts. The list's distances and energies, per Mn, are from rougher runs with fewer k-points, on the structure relaxed from parallel spins. With the two compared states relaxed and with the full k-points, this state lies 22 meV per Mn below parallel spins. The list leaves out further states, from +16.3 up.", "In its magnetic order, a distortion strains the crystal by up to 0.5% and shifts atoms by up to 0.01 Å, which is averaged out in the structure that is given."]}}